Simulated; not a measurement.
{"formula": "AgAuF6", "space_group": "R-3", "property": "lattice thermal conductivity", "of": {"temperature_K": 300}, "method": {"name": "the phonons' Boltzmann equation with three-phonon, four-phonon and isotope scattering, and wave-like tunnelling between branches, on forces from r²SCAN", "program": "The DFT code, phono3py 4.13 and FourPhonon 1.3, with our own scripts for the force constants", "known_error": "In our tests near 300 K, some in PBEsol, crystals that were too anharmonic for this method or had imaginary modes came out at 0.3 to 4 times the measured value."}, "notes": ["Ag and Au are ordered here on sites with like surroundings, over which a real sample may mix them at random. The conductivity is the ordered model's. Scattering by disorder is left out, so the disordered alloy's may be several times lower, above all where it mixes unlike masses.", "Wavevectors q are in the reciprocal axes of the conventional cell.", "The values leave out spin–orbit coupling.", "The remaining notes are on the crystal's structure and ground state.", "r²SCAN puts Cu's and Ag's filled d levels too high, so such a compound's gap is typically 1 to 2 eV too narrow, and can close."], "caution": "Some of these results are doubtful; see the notes after them.", "values": {"conductivity_W_per_m_K": null}, "structure": {"cell": {"a": 5.664, "c": 14.55}, "sites": [["Ag", "3a", 0, 0, 0], ["Au", "3b", 0, 0, 0.5], ["F", "18f", 0.023, 0.4284, 0.2445]], "relaxed_in": "r²SCAN", "starting_structure": "a calculated one from the Alexandria database"}, "ground_state": {"method": "r²SCAN", "program": "dft", "energy_above_hull_meV_per_atom": 0, "magnetic_order": "none"}, "notes_on_the_results": {"notes": ["The conductivity isn't settled, since at 300 K the calculated widths of its phonons are on average 24.2% of their frequencies, counting none as over 100%, and we trust this perturbation theory only up to 8%. Without four-phonon scattering, whose calculated rates are unsure once they are so high, the mean width would be 5.0%. The fitted force constants give no imaginary phonon.", "The solution itself came to 0.56 W/(m K), as a mean over directions. That and the figures below may be far off, and count as no values. In our tests, crystals that were too anharmonic mostly came out at 0.4 to 0.9 times their measured conductivities, but CuI at 4 times. The force constants were fitted to the forces in 170 randomly displaced supercells, with Born charges found by perturbation theory with r²SCAN.", "By direction, the solution came to 0.54 W/(m K) in the plane of a and b, and 0.59 along c.", "The heat capacity is 2.13 MJ/(m³ K). In displacements as large as classical thermal motion's, the cubic forces are 20% of the harmonic ones. The strongest bonds set that figure, which says little of a loosely held atom. Over all the modes, most of which carry little heat, the phonons' widths are on average 24.2% of their frequencies, and would be 5.0% without four-phonon scattering. Four-phonon collisions make 67% of the scattering of those that carry the heat.", "Half of the heat is carried by phonons below 44 cm⁻¹, and nine tenths below 438, in a spectrum that reaches 585 and whose widest gap runs from 258 to 430. Half is carried by free paths of over 0.44 nm, in modes that hold 6.2% of the heat capacity. Half is carried by phonons that are faster than 1.3 km/s, and half by those that live longer than 0.44 ps. These medians follow whichever modes still carry the heat, so more scattering can raise them.", "By frequency, in steps of 100 cm⁻¹ from zero, the shares of the heat are 62, 20, 7, 0, 5 and 5%. By branch, counted from the lowest at each wavevector, the first 6 carry 27, 20, 7, 1, 3 and 3%, and the other 18 together 38%.", "These are the 8 modes with the largest shares of the heat on this mesh of 1,089 wavevectors, each with its number of equivalent wavevectors, its frequency, speed and lifetime, and their joint share: branch 2 at q = (1/11, 0, 0), ×6, 9 cm⁻¹, 2.0 km/s, 4.7 ps, 3.3%; branch 1 at q = (1/11, 0, 0), ×6, 7 cm⁻¹, 1.9 km/s, 3.9 ps, 2.3%; branch 1 at q = (0, 1/11, 1/3), ×6, 10 cm⁻¹, 1.4 km/s, 5.6 ps, 1.9%; branch 2 at q = (0, 2/11, 1/3), ×6, 14 cm⁻¹, 1.1 km/s, 8.0 ps, 1.2%; branch 2 at q = (0, 1/11, 1/3), ×6, 12 cm⁻¹, 1.9 km/s, 1.8 ps, 1.2%; branch 3 at q = (1/11, 0, 0), ×6, 12 cm⁻¹, 2.5 km/s, 0.95 ps, 1.0%; branch 2 at q = (4/11, −3/11, 2/3), ×6, 30 cm⁻¹, 2.1 km/s, 1.9 ps, 1.0%; branch 1 at q = (1/11, 0, 1/3), ×6, 8 cm⁻¹, 0.93 km/s, 5.7 ps, 0.9%. The modes nearest Γ also stand for the longer waves that the mesh misses, so their shares, and those of the lowest frequencies, depend on the mesh. The four-phonon rates are sampled at random, so the lifetime and share of a mode that is scattered mostly that way can be far off.", "It would be 175% higher without four-phonon scattering, the same with one isotope of each element, and the same by relaxation times, which treat every collision as resisting the flow. The rise without four-phonon scattering is more than those collisions' share suggests, partly since it rests on modes with little other scattering, which are sampled coarsely. Tunnelling between modes gives 71% of it, or 0.40 W/(m K), which is left out of the shares of the heat above. In grains of 100 nm, whose walls scatter every phonon, it is 0.55 W/(m K), or 98% as much. That includes 0.40 W/(m K) of tunnelling, which was calculated again with the walls' scattering added to the modes' widths. Of the heat in those grains, tunnelling aside, half is carried below 46 cm⁻¹ and nine tenths below 439, and the lowest three branches carry 54%. With tunnelling, the conductivity within such a grain is 0.54 W/(m K) along a, 0.54 along b and 0.59 along c. Tunnelling isn't calculated again for the mean values without four-phonon scattering and with one isotope of each element, but is held at 0.40 W/(m K).", "By the fitted force constants, the lowest optical mode at Γ is 43 cm⁻¹, with 100% of its kinetic energy on F; and the lowest mode of the waves that double the cell, at q = (0, 1/2, 1), is 30 cm⁻¹, moving the atoms mostly perpendicular to c, with 49% of its kinetic energy on Au, 27% on F and 25% on Ag. Under 40 cm⁻¹ the fit can be off by tens of cm⁻¹, and can hide a weak instability. A mode can be low because its atoms are heavy, so these shares needn't show which atom is held most loosely.", "At 300 K its phonons are strongly damped. Heat then also shifts their frequencies, which is left out, and can change the value by a third or more.", "A separate calculation of its harmonic spectrum, by frozen waves, found no imaginary mode at its own wavevectors."]}, "run_times": {"this_property": ["Drawing of randomly displaced supercells: 2 s on 4 vCPUs (AMD EPYC).", "r²SCAN single point, 140 runs: from 12 s (24 atoms, 12 k-points) to 36 s (40 atoms, 9 k-points) on 4 vCPUs (AMD EPYC), summing to 53 min.", "r²SCAN single point, 34 runs: from 7 s (40 atoms, 12 k-points) to 15 s (40 atoms, 16 k-points) on 16 vCPUs (AMD EPYC), summing to 6.4 min.", "r²SCAN DFPT permittivity and Born charges with their ground state (8 atoms, 196 k-points, 12×12×12 k-mesh for the density and further k-points of its own for the field's response): 1.8 min on 16 vCPUs (AMD EPYC).", "phono3py and FourPhonon, phonon Boltzmann transport with three-phonon scattering and randomly sampled four-phonon processes, after a fit of force constants to given forces (8 atoms, 1,089 three-phonon q-points): 2.2 min on 16 vCPUs (AMD EPYC).", "Together these used 6.3 vCPU-hours."]}}